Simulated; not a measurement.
{"formula": "K2PuZrS4", "space_group": "P2/m", "property": "plasma frequency and Fermi velocity", "method": {"name": "r²SCAN", "program": "The DFT code and BoltzTraP2 26.3.1", "known_error": "In our tests on 28 metals, its plasma frequencies missed the measured ones by 13% in the median and were mostly too high, most of all in the magnets Fe and FeSn, at 1.7 and 2.6 times the measured."}, "notes": ["BoltzTraP2 interpolated the bands from 1060 irreducible k-points. The sums over the Fermi surface are at 300 K, without spin–orbit coupling. The plasma frequency is Drude's, unscreened. All electrons are taken to have one mean free path λ, which isn't calculated. Correlations that make electrons heavier are left out.", "In reality an actinide's 5f bands are much changed by spin–orbit coupling and by correlation, which are left out, so these figures are only a rough guide wherever those bands reach the Fermi level.", "These are the figures of the magnetic order that is given, and can change much with that order.", "The remaining notes are on the crystal's structure and ground state.", "A partly filled 5f shell has several states in r²SCAN, and a calculation can end in one that is up to 0.1 eV per atom above the lowest, with another gap and another ranking of the magnetic orders. In our tests, r²SCAN's volumes for metals with moments on plutonium ran from 6% too small to 10% too large.", "The ground state's moments on plutonium are the spins alone, without the orbital moments that spin–orbit coupling brings. The real moments on plutonium, and their order, may be quite different, and in many such metals they vanish.", "DFT can miss strong correlation in the 5f bands of plutonium, so the real states at the Fermi level may be quite different.", "r²SCAN can give a metal moments that are too large, or that the real one lacks, and can choose the wrong order."], "caution": "Some of these results are doubtful; see the notes after them.", "structure": {"cell": {"a": 6.946, "b": 3.936, "c": 7.658, "beta": 107.08}, "sites": [["K", "1a", 0, 0, 0], ["K", "1e", 0.5, 0.5, 0], ["Pu", "1f", 0, 0.5, 0.5], ["Zr", "1g", 0.5, 0, 0.5], ["S", "2m", 0.255, 0, 0.7045], ["S", "2n", 0.2836, 0.5, 0.3013]], "relaxed_in": "r²SCAN", "starting_structure": "a calculated one from the Alexandria database"}, "values": {"plasma_frequency_eV": 1.39, "rms_fermi_velocity_1e5_m_per_s": 2.18, "resistivity_times_mean_free_path_1e-16_ohm_m2": 62.8, "lowest_plasma_frequency_eV": 0.14, "highest_plasma_frequency_eV": 1.89, "resistivity_times_mean_free_path_along_best_axis_1e-16_ohm_m2": 34.1, "resistivity_times_mean_free_path_along_worst_axis_1e-16_ohm_m2": null}, "ground_state": {"method": "r²SCAN", "program": "dft", "energy_above_hull_meV_per_atom": 23, "magnetic_order": "antiferromagnetic", "kind_of_order_is_decided_in_this_method": false}, "notes_on_the_results": {"notes": ["The plasma frequency is 1.89 eV along b, 1.47 along a and 0.14 normal to the ab plane, with a root mean square of 1.39. On their own k-mesh, these sums have 0.39 states per eV and atom at the Fermi level.", "The resistivity times λ is 34.1 × 10⁻¹⁶ Ω m² along b, 54.7 along a and 6200 normal to the ab plane, with a harmonic mean of 62.8. A product of over 999 isn't given as a value, since it is only rough, and the k-mesh's noise can make it far too low.", "A plasma frequency under 0.2 eV may be mostly the k-mesh's noise.", "The remaining notes are on the crystal's structure and ground state.", "The magnetic order is undecided, since the lowest states are too close to rank with confidence."]}, "run_times": {"this_property": ["r²SCAN single point with band energies, 8 runs (16 atoms, 252 k-points, spin-polarised): from 2.7 min (bands at 158 k-points) to 11 min (bands at 530 k-points) on 16 vCPUs, summing to 39 min.", "BoltzTraP2, band interpolation and Boltzmann transport, 4 runs (16 atoms, 14 bands): from 2 s (158 irreducible k-points) to 8 s (1,060 irreducible k-points) on 4 vCPUs (AMD EPYC), summing to 17 s.", "Together these used 10 vCPU-hours."]}}